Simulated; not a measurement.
{"formula": "FeSb2S4", "space_group": "Pnma", "property": "sound speeds, the Debye temperature, and rough estimates of the thermal conductivity", "method": {"name": "Christoffel's equation for sound, starting from the crystal as relaxed in r²SCAN", "program": "VASP 6.6.1", "in_general": "The elastic constants, from strained cells in the ground state's own method, give the speeds and the Debye temperature. Cahill's model gives the conductivity of a glass, and Slack's formula a rough one for the crystal, with no scattering calculated and the anharmonicity guessed from Poisson's ratio. In our test on 51 measured crystals, with r²SCAN's elastic constants, Slack's was typically off by a factor of 2.6, either way. The ground state's own program gives the stresses. Our own scripts fit the elastic constants to them, and apply the published formulas."}, "structure": {"cell": {"a": 11.583, "b": 3.754, "c": 14.398}, "sites": [["Fe", "4c", 0.1821, 0.25, 0.1658], ["Sb", "4c", 0.0384, 0.25, 0.6182], ["Sb", "4c", 0.3576, 0.25, 0.4393], ["S", "4c", 0.074, 0.25, 0.3078], ["S", "4c", 0.2008, 0.25, 0.7257], ["S", "4c", 0.2712, 0.25, 0.0084], ["S", "4c", 0.4507, 0.25, 0.5952]], "relaxed_in": "r²SCAN", "starting_structure": "a measured one from the Crystallography Open Database"}, "values": {"longitudinal_sound_speed_of_a_polycrystal_in_km/s": null, "shear_sound_speed_of_a_polycrystal_in_km/s": null, "Debye_mean_of_the_sound_speeds_in_km/s": null, "highest_sound_speed_in_any_direction_in_km/s": null, "lowest_sound_speed_in_any_direction_in_km/s": null, "acoustic_impedance_of_a_polycrystal_in_MRayl": null, "Debye_temperature_from_the_elastic_constants_in_K": null, "least_lattice_thermal_conductivity_at_300_K_by_Cahill's_model_in_W/(m_K)": null, "lattice_thermal_conductivity_at_300_K_by_Slack's_formula_in_W/(m_K)": null}, "notes_on_the_results": {"notes": ["Sound, from the elastic constants by VASP's r²SCAN: not settled, since a strained cell's calculation failed."]}, "run_times": {"this_calculation": ["The learned potential PET-OMat, finite-difference Hessian to precondition DFT's relaxation (56 atoms): 23 s on 4 vCPUs (AMD EPYC).", "VASP, r²SCAN relaxation in a fixed cell for the elastic constants, unfinished (56 atoms, 54 k-points, spin-polarised): 10 h on 32 vCPUs (Intel Xeon).", "Together these used 320 vCPU-hours."]}}